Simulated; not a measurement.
{"formula": "MnP2O7", "space_group": "P2_1/c", "property": "Bader charges", "method": {"name": "r²SCAN+U (U = 1.7 eV on Mn), with Bader's analysis of the density", "program": "our DFT code", "known_error": "In our tests on over 100 crystals, our DFT code's and VASP's mean charges of an element differed by 0.01 e in the median, and by about 0.3 e at most, in perchlorates, where our DFT code's match a calculation with all the electrons."}, "notes": ["Sites are numbered by element in the order of the structure's list, and are given only where an element's atoms differ by 0.05 e or more.", "A Bader charge is not an oxidation state: in a salt it's usually smaller, and in an alloy it also counts how the atoms share the space.", "Our own script averages the atoms' charges, and gives any maximum of the density on a bond between two like atoms of a non-metal or metalloid to those atoms.", "The remaining notes are on the crystal's structure and ground state.", "In our tests on oxides, the gap in r²SCAN with a U missed measured ones by 0.5 eV on average, and was about as often too wide as too narrow.", "r²SCAN+U can choose the wrong magnetic order, or give one to a crystal that really has none."], "caution": "The crystal's structure or ground state is in some doubt; see the notes after the results.", "structure": {"cell": {"a": 7.067, "b": 7.854, "c": 9.103, "beta": 110.17}, "sites": [["Mn", "4e", 0.231, 0.0044, 0.2534], ["P", "4e", 0.1743, 0.6983, 0.4459], ["P", "4e", 0.4222, 0.2395, 0.5552], ["O", "4e", 0.0378, 0.5772, 0.3274], ["O", "4e", 0.1488, 0.6139, 0.9006], ["O", "4e", 0.1692, 0.682, 0.6113], ["O", "4e", 0.2892, 0.1414, 0.1062], ["O", "4e", 0.3041, 0.1918, 0.3871], ["O", "4e", 0.3922, 0.646, 0.4456], ["O", "4e", 0.4962, 0.5862, 0.8384]], "relaxed_in": "r²SCAN+U (U = 1.7 eV on Mn)", "starting_structure": "a calculated one from the Materials Project"}, "values": {"mean_charges_e": {"Mn": 2.17, "P": 3.9, "O": -1.42}, "charges_of_unlike_sites_e": {"O1": -1.39, "O2": -1.38, "O3": -1.39, "O4": -1.42, "O5": -1.39, "O6": -1.59, "O7": -1.41}, "mean_basin_volumes_Å3": {"Mn": 6.5, "P": 2.8, "O": 14.9}}, "ground_state": {"method": "r²SCAN+U", "program": "our DFT code", "energy_above_hull_meV_per_atom": 14, "magnetic_order": "antiferromagnetic"}, "notes_on_the_results": {"notes": ["The remaining notes are on the crystal's structure and ground state.", "The crystal lies 14 meV per atom above another structure of this formula, one from the Materials Project in space group P-1.", "In rougher runs, whose k-points may differ, another magnetic order lies only 0.3 meV per Mn below the one that is given, and has a gap in r²SCAN+U that is about 0.5 eV narrower."]}, "run_times": {"this_property": ["Our DFT code, r²SCAN+U single point with Bader charges (40 atoms, 96 k-points, spin-polarised): 3.0 min on 16 vCPUs (Intel Xeon)."]}}